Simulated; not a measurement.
{"formula": "Ca4AsCl5", "space_group": "C2/m", "property": "spin–orbit splittings at the band edges", "method": {"name": "r²SCAN with spin–orbit coupling", "program": "dft", "known_error": "In our tests on 11 semiconductors with no atom heavier than tellurium, r²SCAN's split-off energies were typically 5% under the measured ones (in Carrier and Wei, arXiv:cond-mat/0403409), while its gaps are usually too narrow, and its spin splittings have had only one test against measurement (Sakano et al., arXiv:1205.3005)."}, "notes": ["The bands, and so the gap, were made self-consistent with spin–orbit coupling, with no atom moved.", "The crystal has an inversion, which with time reversal keeps every level twofold, so no band's spins are split.", "Coordinates of k are in the reciprocal axes of the conventional cell.", "The remaining notes are on the crystal's structure and ground state.", "The gap of a halide in r²SCAN+rVV10 is typically 25 to 35% too narrow, by our tests."], "values": {"r²SCAN_gap_without_the_coupling_eV": 2.03, "r²SCAN_gap_with_the_coupling_eV": 2.03, "valence_top_at": "Γ", "conduction_bottom_at": "zone-boundary point k = (1, 0, 0)", "valence_spin_splitting_meV": 0, "valence_spin_splitting_coefficient_α_eV_Å": 0, "conduction_spin_splitting_meV": 0, "conduction_spin_splitting_coefficient_α_eV_Å": 0}, "structure": {"cell": {"a": 17.493, "b": 4.122, "c": 7.959, "beta": 107.62}, "sites": [["Ca", "4i", 0.1708, 0, 0.1241], ["Ca", "4i", 0.497, 0, 0.751], ["As", "2a", 0, 0, 0], ["Cl", "2c", 0, 0, 0.5], ["Cl", "4i", 0.3313, 0, 0.1284], ["Cl", "4i", 0.3296, 0, 0.6508]], "relaxed_in": "r²SCAN+rVV10", "starting_structure": "a calculated one from the Alexandria database"}, "ground_state": {"method": "r²SCAN+rVV10", "program": "dft", "energy_above_hull_meV_per_atom": 21, "magnetic_order": "none"}, "notes_on_the_results": {"notes": ["Without the coupling, neither edge is a threefold level that lies clear of the other bands, so no split-off energy is given."]}, "run_times": {"this_property": ["r²SCAN single point, 2 runs (10 atoms): 14 s (36 k-points) and 30 s (160 k-points) on 4 vCPUs (Intel Xeon).", "r²SCAN single point with band energies (10 atoms, 36 k-points, bands at 85 k-points): 7 s on 16 vCPUs (AMD EPYC).", "r²SCAN single point with band energies (10 atoms, 36 k-points, bands at 10 k-points): 19 s on 4 vCPUs (Intel Xeon).", "r²SCAN+SOC single point with band energies (10 atoms, 36 k-points, with a search for the band edges over many further k-points): 11 s on 16 vCPUs (Intel Xeon).", "Together these used 9.0 vCPU-minutes."]}}